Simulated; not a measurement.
{"series": "recombinative desorption, as the cover of the other sites changes (reaction: Br* + H* → HBr(g); crystal: Ge; face: (001)-2×1; at the two atoms of one dimer (Ge–Br and Sn–H))", "what_changes": "the cover of the other sites", "about": "These values are gathered from the members' own records, and the series may have further members that aren't given here. A pair of members is compared in the methods that have both. The methods disagree on it if two put it in opposite orders, each by more than any stated margin, and it's otherwise too close to tell if one is within that margin. Signs are counted likewise. A percentage is null where the mean size is within the margin. Agreement between methods doesn't show that they're right.", "quantities": [{"quantity": "the barrier from the lowest earlier minimum on the surface to the saddle, in eV", "methods_and_checks": [{"for": ["Cl", "H"], "about": "Plane-wave PAW DFT on slabs in the DFT code, with no zero-point terms. A learned potential proposed the structures, r²SCAN+rVV10 converged them, and any other method is a single point on those. This sort of step missed our check against measurements. Against 6 measured barriers to the desorption of H₂ from Si, Ge and diamond, and of HCl and HBr from Ge, with zero-point terms added and the lowest of our mechanisms for each, r²SCAN+rVV10 was off by 0.33 eV on average (15% of their mean size), and too high in 4. On the same structures the error was 0.34 eV (15%) in HSE06-D3(BJ), 0.43 eV (19%) in rev-vdW-DF2, 0.49 eV (21%) in RPBE. Of 8 differences over 0.3 eV between those cases, r²SCAN+rVV10 had the right sign in 8, and was off by 0.63 eV (39%) on average. Most of the references rest on desorption peaks with an assumed prefactor, and are uncertain by about 15%. The largest misses, on diamond, are each for one mechanism. RPBE has no dispersion term, so can put a state that dispersion binds, as it does a large adsorbed molecule, far too high. The methods' agreement is therefore also counted without it. A value “on a cluster” is a hybrid's on the slab, corrected to the named method on a cluster that is cut from it, and so isn't independent of that hybrid's."}, {"for": ["none"], "about": "Plane-wave PAW DFT on slabs in the DFT code, with no zero-point terms. A learned potential proposed the structures, r²SCAN+rVV10 converged them, and any other method is a single point on those. This sort of step missed our check against measurements. Against 6 measured barriers to the desorption of H₂ from Si, Ge and diamond, and of HCl and HBr from Ge, with zero-point terms added and the lowest of our mechanisms for each, r²SCAN+rVV10 was off by 0.33 eV on average (15% of their mean size), and too high in 4. On the same structures the error was 0.34 eV (15%) in HSE06-D3(BJ), 0.43 eV (19%) in rev-vdW-DF2, 0.49 eV (21%) in RPBE. Of 8 differences over 0.3 eV between those cases, r²SCAN+rVV10 had the right sign in 8, and was off by 0.63 eV (39%) on average. Most of the references rest on desorption peaks with an assumed prefactor, and are uncertain by about 15%. The largest misses, on diamond, are each for one mechanism. RPBE has no dispersion term, so can put a state that dispersion binds, as it does a large adsorbed molecule, far too high. The methods' agreement is therefore also counted without it."}], "members": [{"member": "Cl", "r²SCAN+rVV10": 1.3, "HSE06-D3(BJ)": 1.37, "rev-vdW-DF2": 1.02, "RPBE": 1.04, "ωB97M-V on a cluster": 1.66}, {"member": "H", "note": "The path rises with no saddle."}, {"member": "none", "r²SCAN+rVV10": 1.41, "HSE06-D3(BJ)": 1.46, "rev-vdW-DF2": 1.17, "RPBE": 1.19}], "agreement": {"margin": 0.03, "all methods but RPBE and ωB97M-V on a cluster": {"on_each_member's_sign": {"agree": 2, "disagree": 0}, "on_each_pair's_order": {"agree": 1, "disagree": 0}}, "all methods": {"on_each_member's_sign": {"agree": 2, "disagree": 0}, "on_each_pair's_order": {"agree": 1, "disagree": 0}}, "HSE06-D3(BJ) against r²SCAN+rVV10": {"on_each_member's_sign": {"agree": 2, "disagree": 0}, "on_each_pair's_order": {"agree": 1, "disagree": 0}, "mean_difference": 0.06, "mean_absolute_difference_as_percent_of_the_mean_size": 4.4, "mean_absolute_difference_in_changes_between_members_as_percent_of_their_mean_size": 18.2}, "rev-vdW-DF2 against r²SCAN+rVV10": {"on_each_member's_sign": {"agree": 2, "disagree": 0}, "on_each_pair's_order": {"agree": 1, "disagree": 0}, "mean_difference": -0.26, "mean_absolute_difference_as_percent_of_the_mean_size": 19.2, "mean_absolute_difference_in_changes_between_members_as_percent_of_their_mean_size": 36.4}, "RPBE against r²SCAN+rVV10": {"on_each_member's_sign": {"agree": 2, "disagree": 0}, "on_each_pair's_order": {"agree": 1, "disagree": 0}, "mean_difference": -0.24, "mean_absolute_difference_as_percent_of_the_mean_size": 17.7, "mean_absolute_difference_in_changes_between_members_as_percent_of_their_mean_size": 36.4}}}, {"quantity": "the largest rise on the whole way from the reactants to the products, any desorption included, in eV", "methods_and_checks": [{"for": ["Cl", "H"], "about": "Plane-wave PAW DFT on slabs in the DFT code, with no zero-point terms. A learned potential proposed the structures, r²SCAN+rVV10 converged them, and any other method is a single point on those. This sort of step missed our check against measurements. Against 6 measured barriers to the desorption of H₂ from Si, Ge and diamond, and of HCl and HBr from Ge, with zero-point terms added and the lowest of our mechanisms for each, r²SCAN+rVV10 was off by 0.33 eV on average (15% of their mean size), and too high in 4. On the same structures the error was 0.34 eV (15%) in HSE06-D3(BJ), 0.43 eV (19%) in rev-vdW-DF2, 0.49 eV (21%) in RPBE. Of 8 differences over 0.3 eV between those cases, r²SCAN+rVV10 had the right sign in 8, and was off by 0.63 eV (39%) on average. Most of the references rest on desorption peaks with an assumed prefactor, and are uncertain by about 15%. The largest misses, on diamond, are each for one mechanism. RPBE has no dispersion term, so can put a state that dispersion binds, as it does a large adsorbed molecule, far too high. The methods' agreement is therefore also counted without it. A value “on a cluster” is a hybrid's on the slab, corrected to the named method on a cluster that is cut from it, and so isn't independent of that hybrid's."}, {"for": ["none"], "about": "Plane-wave PAW DFT on slabs in the DFT code, with no zero-point terms. A learned potential proposed the structures, r²SCAN+rVV10 converged them, and any other method is a single point on those. This sort of step missed our check against measurements. Against 6 measured barriers to the desorption of H₂ from Si, Ge and diamond, and of HCl and HBr from Ge, with zero-point terms added and the lowest of our mechanisms for each, r²SCAN+rVV10 was off by 0.33 eV on average (15% of their mean size), and too high in 4. On the same structures the error was 0.34 eV (15%) in HSE06-D3(BJ), 0.43 eV (19%) in rev-vdW-DF2, 0.49 eV (21%) in RPBE. Of 8 differences over 0.3 eV between those cases, r²SCAN+rVV10 had the right sign in 8, and was off by 0.63 eV (39%) on average. Most of the references rest on desorption peaks with an assumed prefactor, and are uncertain by about 15%. The largest misses, on diamond, are each for one mechanism. RPBE has no dispersion term, so can put a state that dispersion binds, as it does a large adsorbed molecule, far too high. The methods' agreement is therefore also counted without it."}], "members": [{"member": "Cl", "r²SCAN+rVV10": 1.71, "HSE06-D3(BJ)": 1.72, "rev-vdW-DF2": 1.26, "RPBE": 1.04, "ωB97M-V on a cluster": 1.79}, {"member": "H", "note": "No saddle was found.", "r²SCAN+rVV10": 1.92, "HSE06-D3(BJ)": 1.94, "rev-vdW-DF2": 1.52, "RPBE": 1.2, "ωB97M-V on a cluster": 2.01}, {"member": "none", "r²SCAN+rVV10": 1.75, "HSE06-D3(BJ)": 1.77, "rev-vdW-DF2": 1.41, "RPBE": 1.19}], "agreement": {"margin": 0.03, "all methods but RPBE and ωB97M-V on a cluster": {"on_each_member's_sign": {"agree": 3, "disagree": 0}, "on_each_pair's_order": {"agree": 3, "disagree": 0}}, "all methods": {"on_each_member's_sign": {"agree": 3, "disagree": 0}, "on_each_pair's_order": {"agree": 2, "disagree": 0, "too_close_to_tell": 1}}, "HSE06-D3(BJ) against r²SCAN+rVV10": {"on_each_member's_sign": {"agree": 3, "disagree": 0}, "on_each_pair's_order": {"agree": 3, "disagree": 0}, "mean_difference": 0.0167, "mean_absolute_difference_as_percent_of_the_mean_size": 0.9, "mean_absolute_difference_in_changes_between_members_as_percent_of_their_mean_size": 4.8}, "rev-vdW-DF2 against r²SCAN+rVV10": {"on_each_member's_sign": {"agree": 3, "disagree": 0}, "on_each_pair's_order": {"agree": 3, "disagree": 0}, "mean_difference": -0.397, "mean_absolute_difference_as_percent_of_the_mean_size": 22.1, "mean_absolute_difference_in_changes_between_members_as_percent_of_their_mean_size": 52.4}, "RPBE against r²SCAN+rVV10": {"on_each_member's_sign": {"agree": 3, "disagree": 0}, "on_each_pair's_order": {"agree": 2, "disagree": 0, "too_close_to_tell": 1}, "mean_difference": -0.65, "mean_absolute_difference_as_percent_of_the_mean_size": 36.2, "mean_absolute_difference_in_changes_between_members_as_percent_of_their_mean_size": 76.2}, "ωB97M-V on a cluster against r²SCAN+rVV10": {"on_each_member's_sign": {"agree": 2, "disagree": 0}, "on_each_pair's_order": {"agree": 1, "disagree": 0}, "mean_difference": 0.085, "mean_absolute_difference_as_percent_of_the_mean_size": 4.7, "mean_absolute_difference_in_changes_between_members_as_percent_of_their_mean_size": 4.8}}}, {"quantity": "the reaction energy, in eV", "methods_and_checks": [{"for": ["Cl", "H"], "about": "Plane-wave PAW DFT on slabs in the DFT code, with no zero-point terms. A learned potential proposed the structures, r²SCAN+rVV10 converged them, and any other method is a single point on those. This sort of step missed our check against measurements. Against 6 measured barriers to the desorption of H₂ from Si, Ge and diamond, and of HCl and HBr from Ge, with zero-point terms added and the lowest of our mechanisms for each, r²SCAN+rVV10 was off by 0.33 eV on average (15% of their mean size), and too high in 4. On the same structures the error was 0.34 eV (15%) in HSE06-D3(BJ), 0.43 eV (19%) in rev-vdW-DF2, 0.49 eV (21%) in RPBE. Of 8 differences over 0.3 eV between those cases, r²SCAN+rVV10 had the right sign in 8, and was off by 0.63 eV (39%) on average. Most of the references rest on desorption peaks with an assumed prefactor, and are uncertain by about 15%. The largest misses, on diamond, are each for one mechanism. RPBE has no dispersion term, so can put a state that dispersion binds, as it does a large adsorbed molecule, far too high. The methods' agreement is therefore also counted without it. A value “on a cluster” is a hybrid's on the slab, corrected to the named method on a cluster that is cut from it, and so isn't independent of that hybrid's."}, {"for": ["none"], "about": "Plane-wave PAW DFT on slabs in the DFT code, with no zero-point terms. A learned potential proposed the structures, r²SCAN+rVV10 converged them, and any other method is a single point on those. This sort of step missed our check against measurements. Against 6 measured barriers to the desorption of H₂ from Si, Ge and diamond, and of HCl and HBr from Ge, with zero-point terms added and the lowest of our mechanisms for each, r²SCAN+rVV10 was off by 0.33 eV on average (15% of their mean size), and too high in 4. On the same structures the error was 0.34 eV (15%) in HSE06-D3(BJ), 0.43 eV (19%) in rev-vdW-DF2, 0.49 eV (21%) in RPBE. Of 8 differences over 0.3 eV between those cases, r²SCAN+rVV10 had the right sign in 8, and was off by 0.63 eV (39%) on average. Most of the references rest on desorption peaks with an assumed prefactor, and are uncertain by about 15%. The largest misses, on diamond, are each for one mechanism. RPBE has no dispersion term, so can put a state that dispersion binds, as it does a large adsorbed molecule, far too high. The methods' agreement is therefore also counted without it."}], "members": [{"member": "Cl", "r²SCAN+rVV10": 1.71, "HSE06-D3(BJ)": 1.72, "rev-vdW-DF2": 1.26, "RPBE": 0.85, "ωB97M-V on a cluster": 1.79}, {"member": "H", "r²SCAN+rVV10": 1.92, "HSE06-D3(BJ)": 1.94, "rev-vdW-DF2": 1.52, "RPBE": 1.2, "ωB97M-V on a cluster": 2.01}, {"member": "none", "r²SCAN+rVV10": 1.75, "HSE06-D3(BJ)": 1.77, "rev-vdW-DF2": 1.41, "RPBE": 1.06}], "agreement": {"margin": 0.03, "all methods but RPBE and ωB97M-V on a cluster": {"on_each_member's_sign": {"agree": 3, "disagree": 0}, "on_each_pair's_order": {"agree": 3, "disagree": 0}}, "all methods": {"on_each_member's_sign": {"agree": 3, "disagree": 0}, "on_each_pair's_order": {"agree": 3, "disagree": 0}}, "HSE06-D3(BJ) against r²SCAN+rVV10": {"on_each_member's_sign": {"agree": 3, "disagree": 0}, "on_each_pair's_order": {"agree": 3, "disagree": 0}, "mean_difference": 0.0167, "mean_absolute_difference_as_percent_of_the_mean_size": 0.9, "mean_absolute_difference_in_changes_between_members_as_percent_of_their_mean_size": 4.8}, "rev-vdW-DF2 against r²SCAN+rVV10": {"on_each_member's_sign": {"agree": 3, "disagree": 0}, "on_each_pair's_order": {"agree": 3, "disagree": 0}, "mean_difference": -0.397, "mean_absolute_difference_as_percent_of_the_mean_size": 22.1, "mean_absolute_difference_in_changes_between_members_as_percent_of_their_mean_size": 52.4}, "RPBE against r²SCAN+rVV10": {"on_each_member's_sign": {"agree": 3, "disagree": 0}, "on_each_pair's_order": {"agree": 3, "disagree": 0}, "mean_difference": -0.757, "mean_absolute_difference_as_percent_of_the_mean_size": 42.2, "mean_absolute_difference_in_changes_between_members_as_percent_of_their_mean_size": 81.0}, "ωB97M-V on a cluster against r²SCAN+rVV10": {"on_each_member's_sign": {"agree": 2, "disagree": 0}, "on_each_pair's_order": {"agree": 1, "disagree": 0}, "mean_difference": 0.085, "mean_absolute_difference_as_percent_of_the_mean_size": 4.7, "mean_absolute_difference_in_changes_between_members_as_percent_of_their_mean_size": 4.8}}}]}